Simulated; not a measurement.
{"formula": "Nd(IO3)3", "space_group": "P2_1/c", "property": "point defect", "of": {"defect": "Mg on Nd's site"}, "method": {"name": "DD-RSH-CAM supercell at one k-point, with the atoms held where r²SCAN left them after a search in PBEsol, and corrected for its size", "program": "VASP 6.6.1, with our DFT code for the band gap and the permittivities, and pydefect 0.10.1 for the correction", "known_error": "Four deep acceptors' levels were 0.4 to 1.2 eV deeper than measured."}, "notes": ["Charges from +3 to −1 were calculated, in a supercell of 104 atoms whose images lie 10.7 Å apart. There, at one mean-value k-point, away from Γ, VASP relaxed 15 defect structures with PBEsol, and then, with r²SCAN, the best at each charge that the defect held. A relaxation stops, often at its first step in the second functional, once it is predicted to gain under 4 meV more in the first or 8 meV in the second, and that gain is counted. One that runs out of steps may have up to 50 meV left. The size correction (after Kumagai and Oba) uses a static permittivity of 8.8 to 15.2 by axis.", "Only the nearest neighbours are listed, so longer bonds may be left out.", "In our tests on nine oxides of Zn, Cd or main-group metals, DD-RSH-CAM's gap was always wider than the measured one, by 0.7 eV on average. So this gap may be too wide, and levels may lie nearer one edge or both than is given.", "The remaining notes are on the crystal's structure and ground state.", "Nd is calculated as trivalent, with its 4f electrons held in the core, so their moment and levels are left out. Its PAW file is pslibrary's, regenerated with an added f projector that was set by agreement with VASP.", "The gap in r²SCAN is usually too narrow, but the 4f levels that are left out, above all Pr's and Tb's, can really lie inside a wide gap, and make the real one narrower still.", "The ground state's values with spin–orbit coupling are our DFT code's without it, plus the changes that VASP finds in r²SCAN, since our DFT code can't add it with our PAW files that hold 4f electrons in the core."], "caution": "Some of these results are doubtful; see the notes after them.", "values": {"host_band_gap_eV": 6.31, "stable_charges": [2, -1], "further_charges_may_be_stable": true, "transition_levels": [{"charges": "+2/-1", "above_valence_band_eV": 1.95, "below_conduction_band_eV": 4.36}]}, "structure": {"cell": {"a": 8.866, "b": 5.947, "c": 16.839, "beta": 114.56}, "sites": [["Nd", "4e", 0.1396, 0.2313, 0.0996], ["I", "4e", 0.0703, 0.1863, 0.3507], ["I", "4e", 0.3591, 0.6393, 0.5225], ["I", "4e", 0.4168, 0.5916, 0.801], ["O", "4e", 0.0609, 0.0528, 0.703], ["O", "4e", 0.0931, 0.0894, 0.458], ["O", "4e", 0.0952, 0.609, 0.67], ["O", "4e", 0.1349, 0.5975, 0.4911], ["O", "4e", 0.3338, 0.5892, 0.8829], ["O", "4e", 0.3428, 0.1834, 0.2548], ["O", "4e", 0.3595, 0.0859, 0.9471], ["O", "4e", 0.3702, 0.5003, 0.1329], ["O", "4e", 0.4028, 0.0304, 0.1194]], "relaxed_in": "r²SCAN", "starting_structure": "a calculated one from the Materials Project"}, "ground_state": {"method": "r²SCAN", "program": "our DFT code", "energy_above_hull_meV_per_atom": 0, "magnetic_order_without_4f_moments": "none"}, "notes_on_the_results": {"notes": ["VASP then ran DD-RSH-CAM on five of the defect's structures and on the perfect cell, with the atoms held. Those are the states that were stable in r²SCAN or might become so, and the hybrid hasn't tested any other charge. The valence-band top is the perfect cell's highest level, moved by r²SCAN's step from its k-point to the true top, and the gap of 6.3 eV is DD-RSH-CAM's by our DFT code. These values leave out spin–orbit coupling, which narrows the ground state's gap by 0.09 eV. The 4f electrons of Nd are held in the core, so any band edge, level or trapping that they would bring is left out. DD-RSH-CAM's share of exact exchange falls from 100% at short range to 25% at long range, which is the inverse of the crystal's electronic permittivity, and is half way between at 0.4 Å.", "As the Fermi level rises through the gap, the defect's charge goes from +2 to −1. (+2/−1) lies 1.95 eV above the valence-band top and 4.36 eV below the conduction-band bottom. It takes more than one electron at once, but there the charge +1 lies 0.04 eV higher and 0 lies 0.01 eV higher, so near that a negative U isn't shown.", "Counting from the valence-band top, the study from r²SCAN's energies, in HSE06's gap of 4.9 eV, has (+2/+1) at 1.02 eV; (+1/−1) at 1.19 eV. That puts (+2/+1) 3.89 eV and (+1/−1) 3.72 eV below HSE06's conduction-band bottom.", "At a charge of −1, it has 6 O at 2.07 to 2.45 Å, where Nd had 9 O at 2.41 to 2.84 Å (of which 3 O are now 2.87 to 3.37 Å away), and lies 0.4 Å off the site. At a charge of +2, with one unpaired electron and 94% of the atoms' spin on two O, it has 6 O at 2.03 to 2.21 Å, where Nd had 9 O at 2.41 to 2.84 Å (of which 3 O are now 2.67 to 3.29 Å away), and lies 0.6 Å off the site, and one O atom has moved 1.3 Å towards the defect's site, and two O have formed a bond of 1.32 Å.", "At a charge of +2, DD-RSH-CAM leaves a force of 2.7 eV/Å, net of any in the perfect cell, on an atom, so that state might gain up to some tenths of an eV by relaxing."]}, "run_times": {"this_property": ["Our DFT code, r²SCAN DFPT permittivity and Born charges with their ground state (52 atoms, 12 k-points, 48-point k-mesh for the field's response in a reduced basis): 26 min on 16 vCPUs (Intel Xeon).", "Our DFT code, RPA@r²SCAN dielectric matrix at one q-point with its ground state (52 atoms, 2 k-points, 3,368 empty bands, 100 eV screening cutoff): 7.7 min on 16 vCPUs (Intel Xeon).", "Our DFT code, DD-RSH-CAM single point (52 atoms, 8 k-points): 5.5 min on 32 vCPUs (Intel Xeon).", "Our DFT code, DD-RSH-CAM's screened stand-in single point with band energies (52 atoms, 8 k-points, bands at 2 k-points): 6.6 min on 32 vCPUs (Intel Xeon).", "Our DFT code, r²SCAN single point (52 atoms, 12 k-points): 10 s on 16 vCPUs (AMD EPYC).", "Our DFT code, HSE06 single point with band energies (52 atoms, 8 k-points, bands at 2 k-points): 5.0 min on 32 vCPUs (Intel Xeon).", "Our DFT code, r²SCAN single point with band energies (52 atoms, 30 k-points, bands at 4 k-points): 18 s on 16 vCPUs (Intel Xeon).", "Our DFT code, r²SCAN DFPT Γ-point phonons, permittivity and Born charges with their ground state (52 atoms, 12 k-points, 48-point k-mesh for the field's response in a reduced basis): 86 min on 16 vCPUs (AMD EPYC).", "pydefect, finite-size charge corrections, 29 runs: 2 to 7 s each on 4 vCPUs, summing to 86 s.", "Its runs, timed or not, include those on the perfect crystal, and the semilocal search for the defect's structures."]}}